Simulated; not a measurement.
{"formula": "CuGa8", "space_group": "I4/mmm", "property": "optical response and colour of a metal", "method": {"name": "r²SCAN", "program": "dft", "known_error": "In our tests on 21 metals, its reflectance near 633 nm missed the measured one by 4 percentage points in the median, but by 19 to 28 in copper, TiN and AuAl₂, and in an earlier test by 38 in VN."}, "notes": ["The spectrum is that of independent particles, without local fields or spin–orbit coupling. The free electrons' damping isn't calculated, but taken as 0.1 eV. The transitions between bands are smeared by 0.1 eV, and their lifetimes, which would smooth peaks and dips, are left out.", "A reflectance is a flat surface's at normal incidence, and the colour is that of its mirror reflection in daylight. They and ε are means over polarisations. The film is free-standing and has that mean ε, and the sunlight is AM1.5G. The sphere is far smaller than the wavelength, and a value for a range is a mean over photon energy.", "The lowest plasmon is taken as the first energy at which ε₁ rises through zero with an ε₂ under 2, or under 5 if that zero is sharp. The strongest peak of energy loss can lie far higher. Over 8 eV ε₁ often grazes zero, so the plasmon can be many eV wide, and another zero could have counted. Its energy hasn't been tested against measurement."], "structure": {"cell": {"a": 8.652, "c": 4.014}, "sites": [["Cu", "2a", 0, 0, 0], ["Ga", "8h", 0.3408, 0.3408, 0], ["Ga", "8i", 0.3252, 0, 0]], "relaxed_in": "r²SCAN", "starting_structure": "a guess, made by putting other elements into a known structure and scaling its cell"}, "values": {"unscreened_plasma_energy_of_free_electrons_eV": 9.4, "least_unscreened_plasma_energy_over_polarisations_eV": 9.29, "polarisation_of_plasmon_and_onset": "none, as they are those of the mean ε", "lowest_plasmon_eV": 13.87, "interband_onset_eV": null, "reflectance_percent": {"450 nm": 91, "550 nm": 92, "633 nm": 92, "650 nm": 92}, "permittivity_at_633_nm": {"ε1": -58, "ε2": 21}, "interband_ε2": {"0.5 eV": 324, "0.75 eV": 158, "1 eV": 100, "1.25 eV": 69, "1.5 eV": 46, "2 eV": 18, "3 eV": 6.2, "5 eV": 1.9}, "plasmonic_quality_−ε1/ε2_at_633_nm": 2.8, "colour_CIELAB": {"L*": 97, "a*": 0, "b*": 1, "C*": 1}, "sunlight_absorbed_by_an_opaque_piece_percent": 9, "daylight_through_a_10_nm_film_percent": 9, "width_of_hyperbolic_range_eV": 0.0, "absorption_of_a_small_sphere_in_water_um2_per_um3": {"400 to 700 nm": 2.5, "700 to 1350 nm": 0.67}, "mean_interband_ε2_from_800_to_2500_nm": 124}, "ground_state": {"method": "r²SCAN", "program": "dft", "energy_above_hull_meV_per_atom": 161, "magnetic_order": "none"}, "notes_on_the_results": {"notes": ["The free electrons' plasma energy is 9.40 eV (9.3 across c and 9.6 along c). With the transitions between bands, the lowest plasmon lies at 13.87 eV, where the mean ε₁ rises through zero and ε₂, with the free electrons' part, is 0.10.", "The mean ε₂ of the transitions between bands is already over 1 at 0.3 eV, the lowest energy that is looked at, so no onset is given. A clear window, in which it stays under 1 just above the plasmon, is looked for only where the plasmon lies under 5 eV.", "The absorption of a small sphere of it in water has no strong, clear peak between 0.5 and 5 eV, but rises to 33 μm² per μm³ by 5 eV. The sphere's plasmon needs ε₁ near −3.5 and a small ε₂."]}, "run_times": {"this_property": ["r²SCAN single point with independent-particle optics (9 atoms, 375 k-points, 109 bands, k·p interpolation between the k-points): 89 s on 4 vCPUs (AMD EPYC)."]}}